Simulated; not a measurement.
{"subject": "AlP with Te on 1.56% of the P sites (3.8×10²⁰ cm⁻³)", "series": ["Dopants on 1.56% of the P sites of AlP (3.8×10²⁰ cm⁻³)", "Te on P in AlP"], "host": {"name": "AlP", "space_group": "F-43m", "conventional_vectors_ang": {"a": [5.478, 0.0, 0.0], "b": [0.0, 5.478, 0.0], "c": [0.0, 0.0, 5.478]}, "about": "Its lattice was relaxed beforehand in our DFT code, with r²SCAN.", "conduction_edge_at": "X", "valence_edge_at": "Γ"}, "cell": {"about": "One neutral dopant in a periodic cell with the undoped lattice, so the dopants form an ordered array, all of them substitutional, with no pairs, clusters or compensating defects. It doesn't show whether so much can be dissolved, or how much of it would be active in a real sample. In particular, one neutral dopant can't form a negative DX centre by taking another's electron.", "formula": "Al64P63Te", "nearest_dopants_apart_ang": 15.5, "vectors_ang": [[0.0, 10.957, 10.957], [10.957, 0.0, 10.957], [10.957, 10.957, 0.0]]}, "structure": {"method": "r²SCAN in VASP 6.6.1 (our patched build), on a k-mesh of 3×3×3, through Γ, with our own optimiser. PBEsol first relaxed 6 starts with no symmetry in a cell of 64 atoms: the dopant on its site, with its neighbours moved out or in, with a bond broken in either of two ways, and shaken. r²SCAN then relaxed the lowest few there, each with the symmetry that it nearly had, and the best once more with no symmetry and a bond stretched. The lowest, and up to three others that might be lower at this concentration, were then relaxed in this cell. A form with less symmetry is taken only if it's lower by about 0.03 eV. In r²SCAN, a dopant whose valence differs from the replaced atom's began with a moment, and unless one is given lost it, or was lower without it. A hybrid's own relaxation, which wasn't run, might trap a carrier that this leaves free.", "site": "P site, beside 4 Al", "point_group": "-43m", "keeps_the_site's_symmetry": true, "dopant's_move_ang": 0.0, "bonds_ang": ["Al 2.653", "Al 2.653", "Al 2.653", "Al 2.653"], "the_replaced_atom's_bonds_ang": ["Al 2.372", "Al 2.372", "Al 2.372", "Al 2.372"], "atoms_near_the_dopant_ang": ["Te 0.000 0.000 0.000", "Al -1.532 -1.532 -1.532", "Al 1.532 1.532 -1.532", "Al -1.532 1.532 1.532", "Al 1.532 -1.532 1.532", "P 2.772 2.772 0.013", "P -2.772 -2.772 0.013", "P 2.772 0.013 2.772", "P -0.013 -2.772 2.772", "P -2.772 0.013 -2.772", "P -0.013 2.772 -2.772", "P 0.013 2.772 2.772", "P -2.772 -0.013 2.772", "P -2.772 2.772 -0.013", "P 0.013 -2.772 -2.772", "P 2.772 -0.013 -2.772", "P 2.772 -2.772 -0.013"]}, "lattice_strain": {"method": "r²SCAN in VASP 6.6.1 (our patched build): the doped cell's stress, less the undoped cell's and corrected for the plane waves' cutoff and the forces left on its atoms, over the host's stiffness. This is the strain that would free the cell, to first order, averaged over the dopant's orientations. It includes the free carriers' own effect. The bands below are at the undoped lattice, and the gap's further change is the undoped host's under this strain, in r²SCAN.", "known_error": "Against measured lattices, for 17 dopants in Si, Ge, diamond, GaAs, GaSb and two oxides, the median error in the strain over the dopants' density was 0.25 Å³, or 9%, with every sign right, which passed our check. In those oxides, Nb's in SrTiO₃ was 1% too large, and Sn's in In₂O₃ 37% too small. It has no layered host.", "mean_linear_strain_percent": 0.143, "linear_strain_over_the_dopants'_density_ang3": 3.75, "gap's_further_change_eV": 0.008}, "bands": {"method": "Each method is a self-consistent run in VASP 6.6.1 (our patched build) on the structure above, with a Gaussian smearing of 0.08 eV and no spin–orbit coupling. Our own script unfolds its orbitals by projecting them on the host's Bloch states. A doped cell's band edge is where most of the weight of the host's edge state has gone, so the dopant's own states may lie in the gap beyond it. Where the dopant splits degenerate states, an edge or valley is the mean of those that fold onto one k-point of the cell. Changes are from the same cell with no dopant, and an edge's own shift is against the mean potential at the cores of the host's atoms beyond the dopant's neighbours. A share on an atom is that of the weight within all the atoms' spheres. Carriers count as free where over half of their orbital (or 35%, if that gives a whole number of them) lies on the host's few states nearest the edge, or nearly all on its nearest dozen, and the edge itself holds some. Two filled orbitals that share one such state evenly count as one. The plane waves reach 330 eV, with the PAW files Al_GW, P_GW and Te_GW. The undoped host's Fermi surface for that many carriers comes from fine k-meshes of its primitive cell, in the same method, at 0 K, and gives the rigid bands' values. The unfolded band's shift and slope at 2 pairs of k-points then give the values with the dopant, and those with the same carriers in a uniform background in its place. Those points lie away from the array's Bragg planes, on HSE06's surface for the nearest of 0.5, 1, 2 or 3 carriers in the cell. An ordered array also slows an orbital just by mixing in the host's states that it folds nearby, as a random alloy wouldn't. So the slope is divided by that which the same mixture of up to 14 of the nearest would have in the rigid bands. The Fermi level and the edges keep the array's repulsion between those states, except among nearly level ones, whose mean is taken. The optical mass is ne²/ε₀ωp², with ωp unscreened, so a measured plasma edge lies lower by about √ε∞. It has no enhancement by phonons. None of these functionals has the carriers' dynamical screening, which narrows a real doped crystal's gap, and only the hybrid has part of their exchange. The array folds host states near the conduction edge onto each other, and the dopant's self-consistent potential mixes them. The scattering potential is the root-mean-square matrix element between those that first become nearly level, about 0.00 eV from the edge and 1.15 Å⁻¹ apart, times the cell's volume. Where a second band is nearly level at the same wavevector, the mean includes the element with it too, which may be zero by symmetry. In the Born approximation the rate of scattering between them goes as its square. It isn't a mobility, and says nothing of scattering between other states. It's left out where the dopant mixes them strongly with further levels.", "known_error": "The masses missed our check against measured plasma energies: for 10 pairs of host and dopant, HSE06's median error was 32%, and the meta-GGAs' 19 to 34%. In HSE06, Mo in In₂O₃ got no mass, and counts as a miss. P in Ge was within 1%, Sn in In₂O₃ about 10% too light, C in GaAs 45% too heavy, and Nb in SrTiO₃ 65% too light. Two labs' masses for Al in ZnO themselves differ by a factor of 1.8. The rise of the absorption edge, or of the Fermi level over the valence edge, missed our check: for 10 donors in oxides and GaN, HSE06's was always above the measured one, by a median of 0.24 eV, or 82%, and the meta-GGAs' by 0.23 to 0.29 eV. It had the right order in 39 of the 41 pairs of one lab's samples that differ by over 0.05 eV. The gap's narrowing by carriers missed our check: for Si in β-Ga₂O₃ and Zn in GaAs, HSE06 gave only about 12% of that inferred from measurements, and the meta-GGAs about 5%. In our tests on F in ZnO and Al in Si, a cutoff of 620 eV with finer grids moved the meta-GGAs' change of gap, Fermi level and mass by at most 1%. For Al in 54 atoms of Si, a finer k-mesh moved HSE06's by 3%, 1% and under 1%. The array's shape matters. For 147 dopants in two shapes of cell, scaled to one concentration, r²SCAN's change of gap differed by a median of 0.012 eV (28% of it), and for one in ten by over 0.04 eV, or more than its own size. Between two shapes of cell, for 120 donors and acceptors in r²SCAN, the dopant's effect on the Fermi level differed by a median of 0.006 eV (2% of its depth), and for one in ten by over 0.04 eV (9%). Its effect on the mass differed by under 4% of the mass for nine in ten.", "HSE06, a screened hybrid": {"k_mesh": "2×2×2, through Γ", "spin": "It was run without spin.", "outcome": "Each dopant gives 1 free electron to the host's conduction band, or 3.8×10²⁰ cm⁻³.", "undoped_gap_eV": 2.286, "gap_change_eV": -0.034, "conduction_edge": {"shift_eV": -0.052, "weight_kept_percent": 99, "on_the_dopant_percent": 1.4, "split_between": [{"shift_eV": -0.143, "weight_percent": 33}, {"shift_eV": -0.007, "weight_percent": 67}]}, "valence_edge": {"shift_eV": -0.018, "weight_kept_percent": 99, "on_the_dopant_percent": 1.5}, "free_electrons": {"with_the_dopant": {"fermi_level_above_the_conduction_edge_eV": 0.23, "fermi_level_above_the_valence_edge_eV": 2.481, "optical_mass_in_electron_masses": 0.366, "unscreened_plasma_energy_eV": 1.2}, "undoped_in_a_uniform_background": {"gap_change_eV": -0.024, "fermi_level_above_the_conduction_edge_eV": 0.245, "optical_mass_in_electron_masses": 0.369, "unscreened_plasma_energy_eV": 1.19}, "undoped_with_rigid_bands": {"fermi_level_above_the_conduction_edge_eV": 0.241, "optical_mass_in_electron_masses": 0.373, "unscreened_plasma_energy_eV": 1.19, "states_at_the_fermi_level_per_eV_cm3": 2.6e+21}}, "band_at_the_fermi_surface": {"slope_over_the_undoped_band's": 1.02, "at_each_pair_of_k_points": [1.02, 1.02], "with_only_the_seven_nearest_put_down_to_the_array": 1.02, "with_the_array's_own_slowing": 1.02, "weight_kept_percent": 93, "on_the_dopant_percent": 1.8, "mostly_in_its_shell": "s", "on_the_replaced_atom_when_undoped_percent": 0.7}, "scattering_potential_for_electrons_eV_ang3": 120.0}, "r²SCAN, a meta-GGA": {"k_mesh": "5×5×5, through Γ", "spin": "It was run without spin.", "outcome": "Each dopant gives 1 free electron to the host's conduction band, or 3.8×10²⁰ cm⁻³.", "undoped_gap_eV": 1.933, "gap_change_eV": -0.015, "conduction_edge": {"shift_eV": -0.034, "weight_kept_percent": 99, "on_the_dopant_percent": 1.4, "split_between": [{"shift_eV": -0.116, "weight_percent": 33}, {"shift_eV": 0.007, "weight_percent": 67}]}, "valence_edge": {"shift_eV": -0.019, "weight_kept_percent": 99, "on_the_dopant_percent": 1.4}, "free_electrons": {"with_the_dopant": {"fermi_level_above_the_conduction_edge_eV": 0.222, "fermi_level_above_the_valence_edge_eV": 2.14, "optical_mass_in_electron_masses": 0.382, "unscreened_plasma_energy_eV": 1.17}, "undoped_in_a_uniform_background": {"gap_change_eV": -0.005, "fermi_level_above_the_conduction_edge_eV": 0.234, "optical_mass_in_electron_masses": 0.385, "unscreened_plasma_energy_eV": 1.17}, "undoped_with_rigid_bands": {"fermi_level_above_the_conduction_edge_eV": 0.234, "optical_mass_in_electron_masses": 0.385, "unscreened_plasma_energy_eV": 1.17, "states_at_the_fermi_level_per_eV_cm3": 2.7e+21}, "rigid_bands'_change_with_spin_orbit_coupling": {"fermi_level's_depth_eV": 0.0, "optical_mass_percent": 0}}, "band_at_the_fermi_surface": {"slope_over_the_undoped_band's": 1.01, "at_each_pair_of_k_points": [1.01, 1.01], "with_only_the_seven_nearest_put_down_to_the_array": 1.01, "with_the_array's_own_slowing": 1.01, "weight_kept_percent": 94, "on_the_dopant_percent": 1.7, "mostly_in_its_shell": "s", "on_the_replaced_atom_when_undoped_percent": 0.7}, "scattering_potential_for_electrons_eV_ang3": 110.0}, "TASK, a meta-GGA made for band gaps": {"k_mesh": "5×5×5, through Γ", "spin": "It was run without spin.", "outcome": "Each dopant gives 1 free electron to the host's conduction band, or 3.8×10²⁰ cm⁻³.", "undoped_gap_eV": 2.491, "gap_change_eV": -0.035, "conduction_edge": {"shift_eV": -0.055, "weight_kept_percent": 99, "on_the_dopant_percent": 1.4, "split_between": [{"shift_eV": -0.158, "weight_percent": 33}, {"shift_eV": -0.004, "weight_percent": 66}]}, "valence_edge": {"shift_eV": -0.02, "weight_kept_percent": 99, "on_the_dopant_percent": 1.3}, "free_electrons": {"with_the_dopant": {"fermi_level_above_the_conduction_edge_eV": 0.227, "fermi_level_above_the_valence_edge_eV": 2.683, "optical_mass_in_electron_masses": 0.366, "unscreened_plasma_energy_eV": 1.2}, "undoped_in_a_uniform_background": {"gap_change_eV": -0.026, "fermi_level_above_the_conduction_edge_eV": 0.247, "optical_mass_in_electron_masses": 0.369, "unscreened_plasma_energy_eV": 1.19}, "undoped_with_rigid_bands": {"fermi_level_above_the_conduction_edge_eV": 0.245, "optical_mass_in_electron_masses": 0.372, "unscreened_plasma_energy_eV": 1.19, "states_at_the_fermi_level_per_eV_cm3": 2.5e+21}}, "band_at_the_fermi_surface": {"slope_over_the_undoped_band's": 1.02, "at_each_pair_of_k_points": [1.01, 1.02], "with_only_the_seven_nearest_put_down_to_the_array": 1.01, "with_the_array's_own_slowing": 1.02, "weight_kept_percent": 90, "on_the_dopant_percent": 1.8, "mostly_in_its_shell": "s", "on_the_replaced_atom_when_undoped_percent": 0.8}, "scattering_potential_for_electrons_eV_ang3": 130.0}, "LAK, a meta-GGA made for gaps and bonding": {"k_mesh": "5×5×5, through Γ", "spin": "It was run without spin.", "outcome": "Each dopant gives 1 free electron to the host's conduction band, or 3.8×10²⁰ cm⁻³.", "undoped_gap_eV": 2.399, "gap_change_eV": -0.016, "conduction_edge": {"shift_eV": -0.035, "weight_kept_percent": 99, "on_the_dopant_percent": 1.5, "split_between": [{"shift_eV": -0.117, "weight_percent": 33}, {"shift_eV": 0.005, "weight_percent": 67}]}, "valence_edge": {"shift_eV": -0.019, "weight_kept_percent": 99, "on_the_dopant_percent": 1.4}, "free_electrons": {"with_the_dopant": {"fermi_level_above_the_conduction_edge_eV": 0.201, "fermi_level_above_the_valence_edge_eV": 2.583, "optical_mass_in_electron_masses": 0.413, "unscreened_plasma_energy_eV": 1.13}, "undoped_in_a_uniform_background": {"gap_change_eV": -0.001, "fermi_level_above_the_conduction_edge_eV": 0.214, "optical_mass_in_electron_masses": 0.417, "unscreened_plasma_energy_eV": 1.12}, "undoped_with_rigid_bands": {"fermi_level_above_the_conduction_edge_eV": 0.214, "optical_mass_in_electron_masses": 0.417, "unscreened_plasma_energy_eV": 1.12, "states_at_the_fermi_level_per_eV_cm3": 2.9e+21}}, "band_at_the_fermi_surface": {"slope_over_the_undoped_band's": 1.01, "at_each_pair_of_k_points": [1.01, 1.01], "with_only_the_seven_nearest_put_down_to_the_array": 1.01, "with_the_array's_own_slowing": 1.01, "weight_kept_percent": 93, "on_the_dopant_percent": 1.9, "mostly_in_its_shell": "s", "on_the_replaced_atom_when_undoped_percent": 0.7}, "scattering_potential_for_electrons_eV_ang3": 110.0}, "agreement": "The methods agree on the number of free carriers. At the undoped lattice the gap narrows in HSE06, r²SCAN, TASK and LAK. Against the rigid bands', the optical mass changes by no more than 8% in HSE06, r²SCAN, TASK and LAK."}, "run_times": ["PBEsol relaxation of a doped cell in VASP, 6 runs (64 atoms): 170 to 375 s each on 8 vCPUs (AMD EPYC, Intel Xeon).", "r²SCAN relaxation of a doped cell in VASP (64 atoms): 384 s on 16 vCPUs (AMD EPYC).", "r²SCAN relaxation of a doped cell in VASP, 2 runs (64 to 128 atoms): 521 to 1,001 s each on 32 vCPUs (AMD EPYC).", "r²SCAN bands of the doped cell in VASP (128 atoms): 1,702 s on 32 vCPUs (Intel Xeon).", "r²SCAN stress of the doped cell in VASP (128 atoms): 1,918 s on 32 vCPUs (AMD EPYC).", "r²SCAN stress of the undoped cell in VASP (128 atoms): 2,058 s on 32 vCPUs (AMD EPYC).", "r²SCAN bands of the undoped cell in VASP (128 atoms): 1,629 s on 32 vCPUs (AMD EPYC).", "r²SCAN bands of the undoped cell with carriers in a uniform background in VASP (128 atoms): 1,383 s on 32 vCPUs (Intel Xeon).", "TASK bands of the doped cell in VASP (128 atoms): 1,359 s on 32 vCPUs (AMD EPYC).", "TASK bands of the undoped cell in VASP (128 atoms): 1,895 s on 32 vCPUs (AMD EPYC).", "TASK bands of the undoped cell with carriers in a uniform background in VASP (128 atoms): 1,611 s on 32 vCPUs (AMD EPYC).", "LAK bands of the doped cell in VASP (128 atoms): 1,593 s on 32 vCPUs (AMD EPYC).", "LAK bands of the undoped cell in VASP (128 atoms): 1,322 s on 32 vCPUs (AMD EPYC).", "LAK bands of the undoped cell with carriers in a uniform background in VASP (128 atoms): 1,310 s on 32 vCPUs (Intel Xeon).", "HSE06 bands of the doped cell in VASP (128 atoms): 10,281 s on 32 vCPUs (AMD EPYC).", "HSE06 bands of the undoped cell in VASP (128 atoms): 6,559 s on 32 vCPUs (Intel Xeon).", "HSE06 bands of the undoped cell with carriers in a uniform background in VASP (128 atoms): 8,983 s on 32 vCPUs (AMD EPYC)."]}